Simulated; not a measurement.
{"formula": "Ti2AlC", "space_group": "P6_3/mmc", "property": "dilute substitutional solute", "of": {"solute": "Co"}, "method": {"name": "r²SCAN supercell, relaxed in a fixed cell and corrected for its strain", "program": "dft", "known_error": "In pure non-magnetic metals, plain r²SCAN missed 22 measured heats of solution by 0.13 eV on average and up to 0.5, 32 changes of volume by 0.6 Å³ and up to 3.8, with transition metals' the worst, and 18 bindings with a vacancy by 0.07 eV and up to 0.2, and all three heats at saturation were 0.3 to 0.7 eV too high; no compound was checked."}, "notes": ["One atom of Co took the place of one of Al or Ti or C in a supercell of 96 atoms that repeats every 10.6 Å, and the atoms were relaxed in the fixed cell. Each of three unlike sites was calculated.", "No site between the atoms was calculated. Each relaxation kept its starting symmetry, so a lower form with less would have been missed. Zero-point motion and the entropy of vibrations are left out."], "structure": {"cell": {"a": 3.055, "c": 13.717}, "sites": [["Ti", "4f", "1/3", "2/3", 0.5834], ["Al", "2c", "1/3", "2/3", 0.25], ["C", "2a", 0, 0, 0]], "relaxed_in": "r²SCAN", "starting_structure": "a calculated one from the Materials Project"}, "values": {"replaces": "Al", "heat_of_solution_from_its_element_eV": 1.12, "chemical_potential_of_the_replaced_atom_for_that_heat_from_its_element_eV": -0.83, "heat_of_solution_at_saturation_eV": 1.84, "change_of_volume_Å3_per_solute_atom": -4.2, "solute_moment_μB": 1.9}, "ground_state": {"method": "r²SCAN", "program": "dft", "energy_above_hull_meV_per_atom": 0, "magnetic_order": "none"}, "notes_on_the_results": {"notes": ["Its heat of solution on Al is 1.12 eV, counted from ferromagnetic fcc Co (space group Fm-3m, lower in r²SCAN than its usual form). That is for the growth of the host that favours the solute most, with a chemical potential, counted from the element at 0 K, of −0.83 eV for Al, in equilibrium with solid Ti₃C₂ from Alexandria and solid Ti₃AlC from the Materials Project. It would be 1.89 eV on Ti and 3.47 eV on C, in the growth that favours each. At saturation the heat on Al is 1.84 eV, with chemical potentials, counted from the elements at 0 K, of −0.71 eV for Co and −0.83 eV for Al, in equilibrium with solid Co₂TiAl from the Materials Project, solid Ti₃C₂ from Alexandria and solid Ti₃AlC from the Materials Project. The higher that is, the less dissolves. r²SCAN puts the magnetic metal Co too low in energy beside many of its compounds, so a heat that is counted from it may be some tenths of an eV too high, above all where the solute loses its moment.", "Relaxing moves the nearest atoms: 6 Ti by 0.03 Å inwards on average; 6 Al by 0.06 Å inwards on average. By the cell's stress and the host's bulk modulus, each atom of Co would shrink the crystal by 4.2 Å³, or 30% of a mean atom's volume. The Co has a moment of 1.95 μB. A real solute's may fluctuate or be screened, which this calculation can't show, and its size and heat depend on it."]}, "run_times": {"this_property": ["Choice of a supercell: 2 s on 16 vCPUs (Intel Xeon).", "r²SCAN single point, 3 runs (8 atoms, 2,160 k-points): 13 to 14 s each on 4 vCPUs (AMD EPYC), summing to 41 s.", "r²SCAN single point, 6 runs (96 atoms): from 93 s (18 k-points, spin-polarised) to 5.9 min (180 k-points, spin-polarised) on 16 vCPUs (AMD EPYC), summing to 16 min.", "r²SCAN relaxation in a fixed cell, 7 runs (96 atoms, 18 k-points): from 36 s (4 steps) to 2.5 min (spin-polarised, 4 steps) on 16 vCPUs (AMD EPYC), summing to 8.1 min.", "Together these used 6.5 vCPU-hours.", "Its runs, timed or not, include those on the perfect crystal, but not any shared ones behind its elements' energies and its competing phases."]}}